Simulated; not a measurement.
{"material": "Si/Si₀.₆₂₅Ge₀.₃₇₅ on Si₀.₂₅Ge₀.₇₅(001)", "family": "junctions of silicon, germanium and tin", "design": {"substrate": "Si0.25Ge0.75", "face": "001", "first": "Si", "second": "Si0.625Ge0.375"}, "junction": "Si/Si₀.₆₂₅Ge₀.₃₇₅ on Si₀.₂₅Ge₀.₇₅(001)", "substrate": "Si0.25Ge0.75", "face": "001", "method": "VASP. Each layer is strained to the substrate's lattice and relaxed in r²SCAN+rVV10. Its band edges are HSE06's, plus the shift that spin–orbit coupling gives the valence edge in r²SCAN. A superlattice of the two, relaxed in r²SCAN, lines them up. An alloy's conduction edge is the centre of its lowest unfolded valley. Its valence edge comes from the centre of its cell's three top levels, split again by the standard three-band formula, with its parents' calculated splitting under this strain and the cell's own strength of spin–orbit coupling.", "check_against_measurements": {"summary": "Against 19 measured junctions on (001), the barrier for holes missed by 0.10 eV on average, which passed narrowly. Most were measured by only one laboratory each, 17 have pure silicon as one side, and only three differ in tin, by up to 10%. The four barriers for electrons all join silicon to alloys with at most 35% germanium, so those in germanium-rich or tin alloys are unchecked, as are junctions of germanium with its tin alloys, the (110) face and the gaps.", "properties": {"barrier for holes": {"bar": "met", "least_change_taken_as_resolved": "0.2 eV"}, "barrier for electrons": {"bar": "missed, with only four measured junctions against the six needed, though those were 0.05 eV off on average", "least_change_taken_as_resolved": "0.2 eV"}}}, "limits": "The atoms are at rest and the interfaces abrupt. Each layer is taken as coherent and uniform, whether or not it could be grown so. This method's gaps are mostly too small, by up to about 0.3 eV in cubic III–V compounds, 0.5 in cubic II–VI ones and 0.9 in ZnO, so it can close a narrow gap that is really open. Against the centre of the top levels in cells of 256 atoms, in r²SCAN without spin–orbit coupling, an alloy's valence edge was mostly within 0.04 eV, but up to 0.12 too low in alloys of very unlike anions, whose highest, partly localised level lay up to 0.18 above it. The small cell also mixes the valleys, so the conduction edge can lie 0.3 eV above the cell's lowest level, and is then uncertain by about 0.1.", "definition": "A barrier is the step in energy that a carrier meets in passing from the first layer into the second, as the mean of the superlattice's two interfaces. For electrons it is the second layer's conduction edge less the first's, and for holes the first layer's valence edge less the second's.", "barriers_eV": {"HSE06": {"electrons": 0.315, "holes": -0.161}, "HSE06 with spin–orbit coupling": {"electrons": 0.315, "holes": -0.178}}, "alignment_as_calculated": "of type II, with electrons in the first layer and holes in the second, whose edges lie 0.45 eV apart, though its smaller barrier is near enough to zero for the method's error to change the type", "first_layer": {"material": "Si", "cell": "four atoms", "unstrained_a_by_Vegards_law_A": 5.432, "mean_strain_in_plane_percent": 3.02, "strain_along_growth_axis_percent": -2.31, "mean_tensile_stress_in_plane_GPa": 5.1, "mean_bond_lengths_A": {"Si–Si": 2.382}, "band_gap_eV": {"HSE06": 0.628, "HSE06 with spin–orbit coupling": 0.627}, "HSE06_valleys_above_conduction_edge_eV": {"Δ": [0.49, 0.49, -0.0], "X": [0.63, 0.63, 0.2], "L": [1.12, 1.12, 1.12, 1.12], "Γ": [2.3]}, "r2SCAN_splitting_of_top_two_valence_bands_eV": 0.356, "structure_before_relaxing": {"cell_A": [[3.957, 0.0, 0.0], [0.0, 3.957, 0.0], [0.0, 0.0, 5.282]], "symbols": ["Si", "Si", "Si", "Si"], "positions_A": [[0.0, 0.0, 0.66], [1.978, 0.0, 1.981], [1.978, 1.978, 3.301], [0.0, 1.978, 4.622]]}, "structure_after_relaxing": {"cell_A": [[3.957, 0.0, 0.0], [0.0, 3.957, 0.0], [0.0, 0.0, 5.306]], "symbols": ["Si", "Si", "Si", "Si"], "positions_A": [[-0.0, 0.0, 0.663], [1.978, -0.0, 1.99], [1.978, 1.978, 3.316], [0.0, 1.978, 4.643]]}}, "second_layer": {"material": "Si0.625Ge0.375", "cell": "one special quasirandom structure of 32 atoms", "unstrained_a_by_Vegards_law_A": 5.514, "mean_strain_in_plane_percent": 1.49, "strain_along_growth_axis_percent": -1.35, "mean_tensile_stress_in_plane_GPa": 2.7, "mean_bond_lengths_A": {"Ge–Ge": 2.45, "Si–Ge": 2.409, "Si–Si": 2.374}, "band_gap_eV": {"HSE06": 0.783, "HSE06 with spin–orbit coupling": 0.765}, "HSE06_valleys_above_conduction_edge_eV": {"Δ": [0.29, 0.28, 0.0], "X": [0.39, 0.36, 0.16], "L": [0.65, 0.66, 0.65, 0.65], "Γ": [1.78]}, "splitting_of_top_two_valence_bands_from_its_parents_under_this_strain_eV": 0.161, "small_cells_own_highest_level_above_the_valence_edge_eV": 0.002, "structure_before_relaxing": {"cell_A": [[7.914, 0.0, 0.0], [0.0, 7.914, 0.0], [0.0, 0.0, 10.876]], "symbols": ["Si", "Si", "Si", "Si", "Si", "Si", "Si", "Ge", "Si", "Si", "Si", "Si", "Si", "Si", "Ge", "Ge", "Ge", "Si", "Si", "Si", "Ge", "Si", "Ge", "Ge", "Ge", "Ge", "Ge", "Si", "Ge", "Ge", "Si", "Si"], "positions_A": [[0.0, 0.0, 0.68], [1.978, 0.0, 2.039], [1.978, 1.978, 3.399], [0.0, 1.978, 4.758], [0.0, 0.0, 6.118], [1.978, 0.0, 7.477], [1.978, 1.978, 8.837], [0.0, 1.978, 10.196], [0.0, 3.957, 0.68], [1.978, 3.957, 2.039], [1.978, 5.935, 3.399], [0.0, 5.935, 4.758], [0.0, 3.957, 6.118], [1.978, 3.957, 7.477], [1.978, 5.935, 8.837], [0.0, 5.935, 10.196], [3.957, 0.0, 0.68], [5.935, 0.0, 2.039], [5.935, 1.978, 3.399], [3.957, 1.978, 4.758], [3.957, 0.0, 6.118], [5.935, 0.0, 7.477], [5.935, 1.978, 8.837], [3.957, 1.978, 10.196], [3.957, 3.957, 0.68], [5.935, 3.957, 2.039], [5.935, 5.935, 3.399], [3.957, 5.935, 4.758], [3.957, 3.957, 6.118], [5.935, 3.957, 7.477], [5.935, 5.935, 8.837], [3.957, 5.935, 10.196]]}, "structure_after_relaxing": {"cell_A": [[7.914, 0.0, 0.0], [0.0, 7.914, 0.0], [0.0, 0.0, 10.879]], "symbols": ["Si", "Si", "Si", "Si", "Si", "Si", "Si", "Ge", "Si", "Si", "Si", "Si", "Si", "Si", "Ge", "Ge", "Ge", "Si", "Si", "Si", "Ge", "Si", "Ge", "Ge", "Ge", "Ge", "Ge", "Si", "Ge", "Ge", "Si", "Si"], "positions_A": [[0.008, 0.004, 0.734], [1.953, -0.007, 2.077], [1.968, 1.974, 3.399], [0.004, 1.97, 4.765], [0.008, -0.002, 6.116], [1.952, 0.024, 7.463], [1.963, 1.974, 8.792], [0.038, 1.972, 10.228], [0.029, 3.955, 0.706], [1.954, 3.964, 2.075], [1.964, 5.94, 3.406], [0.037, 5.941, 4.787], [0.028, 3.956, 6.089], [1.952, 3.933, 7.461], [1.989, 5.94, 8.813], [-0.019, 5.944, 10.233], [3.95, -0.022, 0.711], [5.961, 0.025, 2.058], [5.946, 1.953, 3.425], [3.953, 1.97, 4.712], [3.948, 0.003, 6.107], [5.96, -0.029, 7.458], [5.952, 1.953, 8.818], [3.921, 1.971, 10.17], [3.928, 3.981, 0.682], [5.962, 3.93, 2.056], [5.951, 5.961, 3.433], [3.922, 5.942, 4.734], [3.926, 3.952, 6.08], [5.961, 3.987, 7.457], [5.925, 5.961, 8.84], [3.974, 5.945, 10.178]]}}, "superlattice_before_relaxing": {"cell_A": [[7.914, 0.0, 0.0], [0.0, 7.914, 0.0], [0.0, 0.0, 32.237]], "symbols": ["Si", "Si", "Si", "Si", "Si", "Si", "Si", "Si", "Si", "Si", "Si", "Si", "Si", "Si", "Si", "Si", "Si", "Si", "Si", "Si", "Si", "Si", "Si", "Si", "Si", "Si", "Si", "Si", "Si", "Si", "Si", "Si", "Si", "Si", "Si", "Si", "Si", "Si", "Si", "Si", "Si", "Si", "Si", "Si", "Si", "Si", "Si", "Si", "Si", "Si", "Si", "Si", "Si", "Si", "Si", "Ge", "Si", "Si", "Si", "Si", "Si", "Si", "Ge", "Ge", "Ge", "Si", "Si", "Si", "Ge", "Si", "Ge", "Ge", "Ge", "Ge", "Ge", "Si", "Ge", "Ge", "Si", "Si", "Si", "Si", "Si", "Si", "Si", "Si", "Si", "Si", "Ge", "Si", "Si", "Si", "Ge", "Ge", "Ge", "Si"], "positions_A": [[0.0, 0.0, 0.663], [1.978, 0.0, 1.99], [1.978, 1.978, 3.316], [0.0, 1.978, 4.643], [0.0, 0.0, 5.97], [1.978, 0.0, 7.296], [1.978, 1.978, 8.623], [0.0, 1.978, 9.949], [0.0, 0.0, 11.276], [1.978, 0.0, 12.602], [1.978, 1.978, 13.929], [0.0, 1.978, 15.256], [0.0, 3.957, 0.663], [1.978, 3.957, 1.99], [1.978, 5.935, 3.316], [0.0, 5.935, 4.643], [0.0, 3.957, 5.97], [1.978, 3.957, 7.296], [1.978, 5.935, 8.623], [0.0, 5.935, 9.949], [0.0, 3.957, 11.276], [1.978, 3.957, 12.602], [1.978, 5.935, 13.929], [0.0, 5.935, 15.256], [3.957, 0.0, 0.663], [5.935, 0.0, 1.99], [5.935, 1.978, 3.316], [3.957, 1.978, 4.643], [3.957, 0.0, 5.97], [5.935, 0.0, 7.296], [5.935, 1.978, 8.623], [3.957, 1.978, 9.949], [3.957, 0.0, 11.276], [5.935, 0.0, 12.602], [5.935, 1.978, 13.929], [3.957, 1.978, 15.256], [3.957, 3.957, 0.663], [5.935, 3.957, 1.99], [5.935, 5.935, 3.316], [3.957, 5.935, 4.643], [3.957, 3.957, 5.97], [5.935, 3.957, 7.296], [5.935, 5.935, 8.623], [3.957, 5.935, 9.949], [3.957, 3.957, 11.276], [5.935, 3.957, 12.602], [5.935, 5.935, 13.929], [3.957, 5.935, 15.256], [0.008, 0.004, 16.653], [1.953, 7.907, 17.995], [1.968, 1.974, 19.318], [0.004, 1.97, 20.684], [0.008, 7.912, 22.034], [1.952, 0.024, 23.381], [1.963, 1.974, 24.711], [0.038, 1.972, 26.147], [0.029, 3.955, 16.625], [1.954, 3.964, 17.994], [1.964, 5.94, 19.324], [0.037, 5.941, 20.706], [0.028, 3.956, 22.008], [1.952, 3.933, 23.38], [1.989, 5.94, 24.732], [7.895, 5.944, 26.152], [3.95, 7.892, 16.63], [5.961, 0.025, 17.977], [5.946, 1.953, 19.344], [3.953, 1.97, 20.631], [3.948, 0.003, 22.026], [5.96, 7.885, 23.377], [5.952, 1.953, 24.736], [3.921, 1.971, 26.089], [3.928, 3.981, 16.601], [5.962, 3.93, 17.975], [5.951, 5.961, 19.352], [3.922, 5.942, 20.653], [3.926, 3.952, 21.998], [5.961, 3.987, 23.376], [5.925, 5.961, 24.758], [3.974, 5.945, 26.097], [0.008, 0.004, 27.531], [1.953, 7.907, 28.874], [1.968, 1.974, 30.197], [0.004, 1.97, 31.563], [0.029, 3.955, 27.504], [1.954, 3.964, 28.872], [1.964, 5.94, 30.203], [0.037, 5.941, 31.585], [3.95, 7.892, 27.509], [5.961, 0.025, 28.856], [5.946, 1.953, 30.223], [3.953, 1.97, 31.51], [3.928, 3.981, 27.48], [5.962, 3.93, 28.853], [5.951, 5.961, 30.231], [3.922, 5.942, 31.532]]}, "superlattice_after_relaxing": {"cell_A": [[7.914, 0.0, 0.0], [0.0, 7.914, 0.0], [0.0, 0.0, 32.237]], "symbols": ["Si", "Si", "Si", "Si", "Si", "Si", "Si", "Si", "Si", "Si", "Si", "Si", "Si", "Si", "Si", "Si", "Si", "Si", "Si", "Si", "Si", "Si", "Si", "Si", "Si", "Si", "Si", "Si", "Si", "Si", "Si", "Si", "Si", "Si", "Si", "Si", "Si", "Si", "Si", "Si", "Si", "Si", "Si", "Si", "Si", "Si", "Si", "Si", "Si", "Si", "Si", "Si", "Si", "Si", "Si", "Ge", "Si", "Si", "Si", "Si", "Si", "Si", "Ge", "Ge", "Ge", "Si", "Si", "Si", "Ge", "Si", "Ge", "Ge", "Ge", "Ge", "Ge", "Si", "Ge", "Ge", "Si", "Si", "Si", "Si", "Si", "Si", "Si", "Si", "Si", "Si", "Ge", "Si", "Si", "Si", "Ge", "Ge", "Ge", "Si"], "positions_A": [[0.01, 0.006, 0.663], [1.982, 0.006, 1.994], [1.98, 1.98, 3.32], [-0.002, 1.979, 4.639], [-0.001, -0.001, 5.966], [1.979, 0.0, 7.294], [1.979, 1.979, 8.623], [-0.001, 1.979, 9.95], [-0.002, -0.001, 11.274], [1.975, -0.001, 12.598], [1.971, 1.973, 13.924], [0.01, 1.976, 15.272], [0.005, 3.95, 0.656], [1.982, 3.951, 1.984], [1.98, 5.933, 3.309], [-0.001, 5.935, 4.635], [-0.001, 3.958, 5.966], [1.979, 3.957, 7.294], [1.979, 5.936, 8.623], [-0.001, 5.935, 9.948], [-0.0, 3.958, 11.277], [1.975, 3.959, 12.608], [1.97, 5.941, 13.933], [0.004, 5.938, 15.282], [3.947, 0.004, 0.654], [5.932, 0.001, 1.974], [5.934, 1.979, 3.306], [3.96, 1.979, 4.641], [3.958, -0.001, 5.966], [5.936, -0.0, 7.295], [5.935, 1.979, 8.622], [3.958, 1.979, 9.953], [3.96, -0.001, 11.281], [5.939, 0.0, 12.612], [5.943, 1.979, 13.943], [3.948, 1.975, 15.236], [3.952, 3.953, 0.646], [5.932, 3.956, 1.972], [5.934, 5.935, 3.304], [3.958, 5.935, 4.637], [3.959, 3.958, 5.967], [5.936, 3.958, 7.295], [5.935, 5.935, 8.622], [3.958, 5.935, 9.952], [3.958, 3.958, 11.283], [5.939, 3.957, 12.612], [5.945, 5.936, 13.943], [3.953, 5.94, 15.245], [0.003, 0.006, 16.615], [1.945, 7.917, 17.977], [1.962, 1.972, 19.316], [0.003, 1.969, 20.685], [0.008, 7.91, 22.032], [1.952, 0.024, 23.38], [1.961, 1.974, 24.711], [0.04, 1.971, 26.155], [0.03, 3.952, 16.595], [1.945, 3.954, 17.986], [1.961, 5.942, 19.306], [0.04, 5.942, 20.699], [0.03, 3.958, 22.005], [1.952, 3.932, 23.379], [1.989, 5.94, 24.732], [7.895, 5.945, 26.16], [3.954, 7.917, 16.625], [5.969, 0.024, 17.967], [5.951, 1.952, 19.336], [3.954, 1.969, 20.622], [3.947, 0.002, 22.021], [5.96, 7.884, 23.375], [5.953, 1.952, 24.738], [3.919, 1.97, 26.092], [3.926, 3.955, 16.604], [5.97, 3.931, 17.967], [5.953, 5.962, 19.346], [3.919, 5.943, 20.642], [3.925, 3.952, 21.992], [5.961, 3.989, 23.374], [5.926, 5.962, 24.761], [3.974, 5.945, 26.099], [0.009, 0.004, 27.546], [1.957, 7.905, 28.894], [1.977, 1.979, 30.21], [0.006, 1.974, 31.556], [0.029, 3.955, 27.516], [1.957, 3.967, 28.883], [1.972, 5.935, 30.23], [0.028, 5.939, 31.59], [3.948, 7.89, 27.516], [5.957, 0.026, 28.865], [5.936, 1.953, 30.237], [3.951, 1.973, 31.549], [3.928, 3.982, 27.484], [5.958, 3.929, 28.863], [5.943, 5.962, 30.24], [3.93, 5.94, 31.573]]}, "run_times": ["r²SCAN+rVV10 relaxation of a strained layer in VASP, 2 runs (4 to 32 atoms): 34 to 1,139 s each on 16 vCPUs (AMD EPYC).", "r²SCAN and HSE06 levels of a strained layer in VASP, 2 runs (4 to 32 atoms): 13 to 984 s each on 16 vCPUs (AMD EPYC, Intel Xeon).", "r²SCAN levels of a strained layer, without and with spin–orbit coupling, in VASP, 2 runs (4 to 32 atoms): 20 to 597 s each on 16 vCPUs (AMD EPYC).", "r²SCAN relaxation of the superlattice in VASP (96 atoms): 4,307 s on 60 vCPUs (AMD EPYC)."]}